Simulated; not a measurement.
{"material": "amorphous ZrO₂", "defect": "Pb in place of Zr", "method": "These results are calculated by density functional theory, in the hybrid HSE06 unless a key names another functional. The film is modelled by 6 periodic cells, with no surface, which were chosen from 12 for a low energy and a wide gap. First the learned potential PET-MAD-S 1.6 quenched them from the melt at about 70 K/ps, with springs to keep hot anions from pairing. r²SCAN then aged each by keeping whichever of over 100 local disturbances lowered it, and r²SCAN+rVV10 relaxed it to zero stress. Plain r²SCAN then relaxed its atoms once more. Each site is a random Zr atom of a cell. The film only relaxes about the defect, and isn't melted or annealed with it, so an impurity that was there during growth may be bonded otherwise. Our plane-wave PAW DFT code relaxed each charge at fixed volume and spin, first in r²SCAN (500 eV) from distorted starts and from the neighbouring charges' structures, and then in HSE06 (450 eV) from the best of those, at Γ. Spin–orbit coupling and zero-point motion are left out. Charged cells have Kumagai and Oba's correction, and vertical levels that of Gake et al., both in our own code, with the film's dielectric constants from perturbation theory in r²SCAN, at Γ in one to three of its cells.", "known_error": "In our tests, mostly on vacancies, H and main-group guests in oxides and nitrides, a site's thermodynamic level in HSE06 moved by 0.05 eV in VASP at the same structures (root mean square), by 0.2 in a cell four times as large, and by 0.2 with 60% more starts, which moved a mean of six sites by 0.1. Most hardly moved, and a few by 1 eV or more. Those starts moved HSE06's vertical levels by 0.4 eV, and formation energies in both HSE06 and r²SCAN by 0.2, apart from two sites in Si₃N₄. Where we compared them, HSE06's gaps of such cells lay from about 1.5 eV under measured ones (SiO₂ and AlN) to about 1 over (Nb₂O₅), so whether a level near an edge is in a real film's gap isn't settled.", "check_against_measurements": "In HSE06, eleven vertical levels in amorphous oxides were 0.9 eV from measured absorption, photoemission and detrapping energies (root mean square), which misses our bar of 0.6, though an absorption also has the attraction that these leave out. The error in a change was 1.2 eV, against 2.1 for predicting none. HSE06's thermodynamic levels in two silicate glasses failed against redox potentials in melts: under 80% of pairs were in order, and changes were worse than predicting none. A melt compensates each charge and these cells don't, and the errors follow the defect's charge, by about 1 eV for each unit.", "definitions": "A level is the Fermi level at which two relaxed charges are equal in energy, whatever barrier lies between them. A vertical level keeps the atoms of its first charge, and has no attraction between electron and hole. Each method's edges are its own highest filled and lowest empty levels of the same cell with nothing added. They can be tail states, and they and the film's own traps can lie on the miscoordinated atoms that a fast quench leaves. U is the level at which a charge gains an electron less that at which it loses one. It is given only at sites where every carrier is on or beside the defect, and the spin on the Pb changes in both steps with no bond between anions made or broken, so its mean needn't be the difference of the mean levels. A carrier counts as spread if under about half of it lies in a sphere of 15 atoms' volume. So small a cell can't hold a shallow, hydrogen-like state. A state with no unpaired electron is spin-restricted. Each method has its own state of each charge, which is the lowest that it found, except that one with a spread carrier has to be 0.7 eV lower to count, and one with a carrier trapped elsewhere 0.5 eV. Charges that weren't tried can be lower, as the film itself can trap further carriers. A bond is any contact within 0.45 Å of the covalent radii's sum that no third atom bridges at over 80°. Formation energies have the Fermi level at the method's own valence edge, and exchange atoms with fcc Pb and ω-Zr. They leave out what the glass itself gained, where undoing the defect shows a gain. If the Pb held all the change, its formal valence would be the charge plus 4. An atom's spin or share is that in its Voronoi cell.", "charges_tried": ["+1", "0", "−1", "−2"], "site": "4 of 6", "place_angstrom": [7.15, 8.35, 7.05], "bonds_of_the_Zr_that_was_there_in_r2scan": "O at 2.04, O at 2.09, O at 2.10, O at 2.12, O at 2.18, O at 2.23, O at 2.80 Å", "the_host_cells_atoms_by_number_of_bonds_in_r2scan": {"O": {"2": 1, "3": 39, "4": 31, "5": 1}, "Zr": {"5": 1, "6": 10, "7": 18, "8": 6, "9": 1}}, "structure_before_relaxing_made_from_the_r2scan_host": {"lattice_angstrom": [[11.041, -0.107, 0.122], [-0.105, 10.782, 0.028], [0.122, 0.026, 10.953]], "positions_angstrom": {"O1": [5.51, 8.08, 8.32], "O2": [8.86, 9.59, 6.84], "O3": [7.61, 2.28, 3.08], "O4": [1.16, 2.98, 8.62], "O5": [11.15, 0.5, 3.02], "O6": [10.38, 8.75, 3.16], "O7": [1.52, 3.02, 2.98], "O8": [6.47, 6.99, 5.69], "O9": [3.62, 4.67, 4.07], "O10": [1.68, 5.75, 6.64], "O11": [10.13, 2.62, 3.97], "O12": [0.01, 10.02, 5.31], "O13": [8.97, 2.96, 6.81], "O14": [3.44, 6.19, 1.74], "O15": [5.95, 10.81, 1.0], "O16": [10.96, 1.45, 0.61], "O17": [1.36, 7.7, 2.43], "O18": [6.65, 10.37, 7.87], "O19": [3.98, 9.47, 10.57], "O20": [6.3, 4.5, 7.44], "O21": [0.98, 7.93, 10.6], "O22": [0.72, 5.46, 1.34], "O23": [4.55, 5.43, 10.55], "O24": [4.47, 9.23, 6.11], "O25": [5.47, 8.26, 1.84], "O26": [9.02, 11.32, 9.09], "O27": [6.74, 1.75, 6.03], "O28": [7.2, 5.17, 1.77], "O29": [3.93, 6.95, 5.13], "O30": [5.68, 6.32, 3.46], "O31": [2.52, 0.99, 10.52], "O32": [7.64, -1.32, 10.39], "O33": [5.76, 2.84, 0.75], "O34": [9.82, 8.29, 8.94], "O35": [1.56, 7.88, 5.03], "O36": [2.75, 9.08, 8.3], "O37": [1.91, 10.08, 1.52], "O38": [4.08, 3.5, 6.29], "O39": [7.22, 4.72, 9.86], "O40": [0.88, 5.55, 4.19], "O41": [8.94, 8.22, 0.98], "O42": [7.56, 8.13, 3.37], "O43": [6.88, 9.59, 5.28], "O44": [6.84, 4.45, 4.73], "O45": [9.06, 0.79, 5.12], "O46": [0.67, 7.89, 7.31], "O47": [8.34, 10.53, 2.71], "O48": [5.5, -0.41, 3.36], "O49": [9.83, 6.15, 10.54], "O50": [5.21, 0.97, 9.47], "O51": [3.99, 3.34, 8.91], "O52": [4.86, 1.91, 4.15], "O53": [9.47, 3.35, 9.7], "O54": [9.57, 6.08, 2.7], "O55": [1.84, 5.56, 9.3], "O56": [7.26, 2.23, 8.6], "O57": [9.19, 7.46, 5.36], "O58": [6.47, 7.07, 10.67], "O59": [8.13, 1.59, 0.54], "O60": [2.18, 0.72, 4.27], "O61": [10.13, 5.5, 7.65], "O62": [3.83, 1.21, 1.72], "O63": [4.37, 0.84, 7.04], "O64": [9.39, 4.86, 4.84], "O65": [3.43, 8.74, 3.34], "O66": [2.5, 3.34, 0.59], "O67": [1.54, 2.87, 5.88], "O68": [10.7, 0.94, 7.19], "O69": [9.55, 3.51, 1.63], "O70": [7.68, 6.7, 8.24], "O71": [0.52, 10.59, 9.18], "O72": [4.08, 5.98, 7.49], "Zr73": [10.72, 9.62, 7.65], "Zr74": [2.8, 7.58, 6.77], "Zr75": [7.3, 9.25, 1.59], "Zr76": [3.0, 2.78, 4.47], "Zr77": [8.45, 4.33, 8.25], "Zr78": [0.15, 6.69, 9.0], "Zr79": [5.44, 2.51, 7.7], "Zr80": [7.26, 0.61, 10.04], "Zr81": [8.38, 7.53, 10.12], "Zr82": [1.66, 1.44, 1.62], "Zr83": [7.89, 3.7, 0.48], "Zr84": [10.78, 4.38, 3.03], "Zr85": [10.85, 1.71, 9.5], "Zr86": [5.32, 11.05, 5.41], "Zr87": [4.04, 9.83, 1.67], "Zr88": [5.87, 1.57, 2.38], "Zr89": [5.1, 5.24, 5.52], "Zr90": [5.41, 8.26, 4.19], "Zr91": [10.85, 6.29, 5.84], "Zr92": [1.23, 9.45, 3.61], "Zr93": [1.96, 9.71, 10.28], "Zr94": [7.88, 6.15, 3.91], "Zr95": [2.4, 4.1, 7.58], "Zr96": [9.0, 9.47, 4.52], "Zr97": [2.4, 5.25, 0.23], "Zr98": [5.48, 6.19, 1.32], "Zr99": [2.59, 6.54, 3.58], "Zr100": [8.26, 3.01, 4.91], "Zr101": [0.26, 1.38, 5.06], "Zr102": [9.49, 1.45, 2.2], "Zr103": [4.1, 2.28, 10.67], "Zr104": [10.69, 7.28, 1.55], "Zr105": [8.44, 0.9, 7.16], "Zr106": [4.62, 9.93, 8.41], "Zr107": [5.67, 6.0, 8.92], "Pb108": [7.15, 8.35, 7.05]}}, "gap_in_hse06_ev": 4.98, "gap_in_r2scan_ev": 3.82, "levels": [{"charges": "+1/0", "above_valence_edge_in_hse06_ev": 0.9, "below_conduction_edge_in_hse06_ev": 4.08, "above_valence_edge_in_r2scan_ev": 0.25, "notes_on_hse06": ["Here a carrier lies mainly on the film's atoms beyond the defect's first neighbours at charge +1, in a trap that the film has anyway or that the defect made."]}, {"charges": "0/−1", "above_valence_edge_in_hse06_ev": 2.58, "below_conduction_edge_in_hse06_ev": 2.4, "above_valence_edge_in_r2scan_ev": 1.76}, {"charges": "−1/−2", "above_valence_edge_in_hse06_ev": 2.19, "below_conduction_edge_in_hse06_ev": 2.79, "above_valence_edge_in_r2scan_ev": 1.5}, {"charges": "0/−2", "above_valence_edge_in_hse06_ev": 2.38, "below_conduction_edge_in_hse06_ev": 2.59, "above_valence_edge_in_r2scan_ev": 1.63}], "vertical_levels": [{"from_charge": "0", "to_charge": "−1", "above_valence_edge_in_hse06_ev": 3.91, "below_conduction_edge_in_hse06_ev": 1.07}, {"from_charge": "−1", "to_charge": "0", "above_valence_edge_in_hse06_ev": 1.42, "below_conduction_edge_in_hse06_ev": 3.56}, {"from_charge": "−1", "to_charge": "−2", "above_valence_edge_in_hse06_ev": 3.23, "below_conduction_edge_in_hse06_ev": 1.75}, {"from_charge": "−2", "to_charge": "−1", "above_valence_edge_in_hse06_ev": 1.27, "below_conduction_edge_in_hse06_ev": 3.7}], "u_by_charge_in_hse06_ev": {"−1": -0.39}, "states_in_hse06": [{"charge": "+1", "unpaired_electrons": 1, "carriers": "some trapped elsewhere in the film", "lowest_of_the_charges_tried_at_fermi_levels": "below 0.90 eV", "formation_energy_in_r2scan_ev": 8.11, "correction_included_in_hse06_ev": 0.09, "bonds_of_the_added_Pb": "O at 2.11, O at 2.14, O at 2.15, O at 2.16, O at 2.21, O at 2.25 Å", "atoms_with_most_spin": [{"atom": "O6", "spin": 0.54, "from_the_added_atom_angstrom": 5.3, "bonds": "Zr at 2.13, Zr at 2.23, Zr at 2.24 Å"}, {"atom": "O17", "spin": 0.41, "from_the_added_atom_angstrom": 6.8, "bonds": "Zr at 2.05, Zr at 2.14, Zr at 2.14 Å"}], "other_minima": [{"uncorrected_energy_over_this_in_hse06_ev": 0.4, "unpaired_electrons": 1}, {"uncorrected_energy_over_this_in_hse06_ev": 0.86, "unpaired_electrons": 1}], "unpaired_electrons_tried_in_either_method": [1], "starts": {"HSE06": 3, "r²SCAN": 14}, "largest_force_ev_per_angstrom": 0.04, "relaxed_positions_of_atoms_that_moved_over_0.15_angstrom": {"O6": [10.49, 8.75, 3.03], "O17": [1.19, 7.71, 2.54], "O57": [9.32, 7.47, 5.23], "Zr104": [10.64, 7.21, 1.43]}}, {"charge": "0", "unpaired_electrons": 0, "lowest_of_the_charges_tried_at_fermi_levels": "above 0.90 eV and below 2.38 eV", "formation_energy_in_r2scan_ev": 8.36, "bonds_of_the_added_Pb": "O at 2.10, O at 2.13, O at 2.15, O at 2.17, O at 2.22, O at 2.26 Å", "unpaired_electrons_tried_in_either_method": [0], "starts": {"HSE06": 1, "r²SCAN": 8}, "largest_force_ev_per_angstrom": 0.025}, {"charge": "−1", "unpaired_electrons": 1, "carriers": "on or beside the defect", "formation_energy_in_r2scan_ev": 10.12, "correction_included_in_hse06_ev": 0.05, "bonds_of_the_added_Pb": "O at 2.18, O at 2.23, O at 2.31, O at 2.33, O at 2.35, O at 2.49 Å", "atoms_with_most_spin": [{"atom": "Pb108", "spin": 0.31}, {"atom": "O70", "spin": 0.14, "from_the_added_atom_angstrom": 2.3, "bonds": "Zr at 2.16, Zr at 2.17, Zr at 2.21, Pb at 2.31 Å"}, {"atom": "O2", "spin": 0.12, "from_the_added_atom_angstrom": 2.2, "bonds": "Zr at 2.00, Zr at 2.12, Pb at 2.23, Zr at 2.25 Å"}], "unpaired_electrons_tried_in_either_method": [1], "starts": {"HSE06": 1, "r²SCAN": 11}, "largest_force_ev_per_angstrom": 0.028, "relaxed_positions_of_atoms_that_moved_over_0.15_angstrom": {"O2": [8.96, 9.72, 6.76], "O8": [6.53, 6.87, 5.57], "O39": [7.09, 4.53, 9.91], "O70": [7.72, 6.38, 8.43], "Pb108": [7.34, 8.22, 7.07]}}, {"charge": "−2", "unpaired_electrons": 0, "carriers": "on or beside the defect", "lowest_of_the_charges_tried_at_fermi_levels": "above 2.38 eV", "formation_energy_in_r2scan_ev": 11.62, "correction_included_in_hse06_ev": 0.23, "bonds_of_the_added_Pb": "O at 2.28, O at 2.32, O at 2.43, O at 2.44, O at 2.54 Å", "unpaired_electrons_tried_in_either_method": [0, 2], "starts": {"HSE06": 1, "r²SCAN": 19}, "largest_force_ev_per_angstrom": 0.018, "relaxed_positions_of_atoms_that_moved_over_0.15_angstrom": {"O1": [5.3, 7.93, 8.5], "O2": [9.02, 9.8, 6.74], "O8": [6.55, 6.81, 5.49], "O18": [6.65, 10.51, 7.97], "O39": [7.01, 4.41, 9.94], "O44": [6.74, 4.34, 4.62], "O57": [9.42, 7.59, 5.39], "O64": [9.27, 4.88, 4.74], "O70": [7.74, 6.24, 8.52], "Zr94": [7.75, 6.04, 3.76], "Zr106": [4.72, 9.82, 8.45], "Pb108": [7.4, 8.18, 7.09]}}]}